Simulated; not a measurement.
{"material": "amorphous Zr₀.₇Ti₀.₃O₂ on Ge", "family": "amorphous insulators on silicon, germanium and other cubic channels", "design": {"channel": "Ge", "host": "Zr", "guest": "Ti", "share": 0.3, "nitrogen": 0}, "what": "one periodic stack of amorphous Zr₀.₇Ti₀.₃O₂ and Ge(001), with two interfaces", "formula": "Ti12Zr28Ge88O96", "method": "A stack is periodic, with two abrupt interfaces on Ge(001), and has no native oxide, interlayer, hydrogen or fixed charge. The insulator has just enough extra anions to take the electrons of the faces' cut bonds. The insulator was melted and quenched between the faces by the learned potential PET-MAD, with every mass set to 25 u, under restraints that keep the channel whole, its back bonds free of anions, the anions apart and the film unpolarised. Then r²SCAN relaxed it for up to about eight steps at one k-point, with the channel's inner planes held, and lined up the two sides by the potentials at their atoms. The insulator's edges are medians over 6 cells of the glass alone, which PET-MAD quenched and r²SCAN relaxed. They are from PBE0 with 1/ε∞ of exact exchange, in one snapshot of PET-MAD's zero-point and 300 K vibrations. The channel's edges are HSE06's at r²SCAN's lattice, with the valence edge raised as spin–orbit coupling raises r²SCAN's. The code is our DFT code, but for the channel's lattice and spin–orbit shift and the glass's ε∞, which are VASP's.", "check_against_measurements": {"summary": "This method failed its check, against internal photoemission from one group on 12 channels and photoemission from seven groups on silicon. Between channels, a change in the insulator's conduction edge over the channel's valence edge was 0.68 eV off (root mean square), where 0.5 was allowed and predicting no change gives 0.70. A change of insulator was 0.69 eV off for electrons, against 0.64, and 0.87 for holes, against 0.92. Without silica, both were about twice as far off as predicting no change. Against internal photoemission, the conduction edges of insulators other than silica lay 0.5 eV too low on silicon, on average, and 0.5 eV too high on germanium. Barriers for holes were 0.7 eV too high on average, and Al₂O₃'s and HfO₂'s on silicon 0.9 to 2.3 eV too high. Nine of the alloy channels weren't compared, SiGe among them. The channel's gap, which the barrier for electrons subtracts, is unchecked, as are the density, the permittivity and the bonds.", "properties": {}}, "caveats": ["The potential feels no long-range field, and it sets where the ions near the interface end up, and so the interface's dipole. Melting eight pairs again in r²SCAN moved their mean barriers by up to 0.7 eV, and the standard errors leave that out.", "A stack has a gap if r²SCAN gives it over 0.3 eV at its one k-point. The others are averaged in, and the mean is unsound if they are the majority.", "By our own rule, a cell is partly crystallised if its cations' strongest Bragg peak is over half a perfect crystal's. Glassy ones have 0.15 to 0.4 of it, and some lie between.", "The hybrid's gaps of these glasses can miss those of real films by about 2 eV either way. Silica's is 9.9 eV against a measured 8.9 (Afanas'ev and Stesmans, 2000)."], "this_stack": {"electron_barrier_ev": 1.945, "hole_barrier_ev": 2.413, "r2scan_gap_at_one_k_point_ev": 0.613}, "mean_of_all_stacks": {"electron_barrier_ev": 1.775, "hole_barrier_ev": 2.583, "percent_with_a_gap": 100.0}, "partly_crystallised": false, "strongest_bragg_peak_of_the_cations": 0.22, "mean_atom_of_the_channel_faces": {"bonds_to_insulator_anions": 2.0, "bonds_to_insulator_cations": 0.0, "bonds_along_the_face": 0.0, "share_with_under_four_bonds": 0.062}, "largest_force_left_ev_angstrom": 0.033, "quench_ps": 13.8, "structure_from_learned_potential": {"lattice_angstrom": [[11.361, 0.0, 0.0], [0.0, 11.361, 0.0], [0.0, 0.0, 30.823]], "sites_fractional": [["Ge", 0.0398, 0.0505, 0.4636], ["Ge", 0.2478, 0.2514, 0.451], ["Ge", 0.0114, 0.5195, 0.4671], ["Ge", 0.2186, 0.7582, 0.4689], ["Ge", 0.4929, 0.016, 0.4681], ["Ge", 0.7804, 0.3141, 0.4649], ["Ge", 0.4465, 0.4614, 0.4562], ["Ge", 0.7476, 0.7327, 0.4561], ["Ge", 0.1175, 0.386, 0.4146], ["Ge", 0.3854, 0.129, 0.4116], ["Ge", 0.1279, 0.8946, 0.416], ["Ge", 0.3609, 0.6356, 0.4198], ["Ge", 0.6201, 0.3818, 0.4157], ["Ge", 0.8779, 0.1475, 0.4219], ["Ge", 0.6198, 0.8817, 0.4224], ["Ge", 0.8893, 0.6269, 0.4124], ["Ge", 0.9988, 0.2542, 0.3693], ["Ge", 0.257, 0.0036, 0.3682], ["Ge", 0.0073, 0.7616, 0.3689], ["Ge", 0.248, 0.5075, 0.3698], ["Ge", 0.5077, 0.2542, 0.3675], ["Ge", 0.7535, 0.006, 0.3747], ["Ge", 0.4997, 0.7511, 0.3726], ["Ge", 0.7498, 0.5043, 0.3692], ["Ge", 0.125, 0.125, 0.3225], ["Ge", 0.375, 0.375, 0.3225], ["Ge", 0.125, 0.625, 0.3225], ["Ge", 0.375, 0.875, 0.3225], ["Ge", 0.625, 0.125, 0.3225], ["Ge", 0.875, 0.375, 0.3225], ["Ge", 0.625, 0.625, 0.3225], ["Ge", 0.875, 0.875, 0.3225], ["Ge", 0.0, 0.0, 0.2764], ["Ge", 0.25, 0.25, 0.2764], ["Ge", 0.0, 0.5, 0.2764], ["Ge", 0.25, 0.75, 0.2764], ["Ge", 0.5, 0.0, 0.2764], ["Ge", 0.75, 0.25, 0.2764], ["Ge", 0.5, 0.5, 0.2764], ["Ge", 0.75, 0.75, 0.2764], ["Ge", 0.125, 0.375, 0.2304], ["Ge", 0.375, 0.125, 0.2304], ["Ge", 0.125, 0.875, 0.2304], ["Ge", 0.375, 0.625, 0.2304], ["Ge", 0.625, 0.375, 0.2304], ["Ge", 0.875, 0.125, 0.2304], ["Ge", 0.625, 0.875, 0.2304], ["Ge", 0.875, 0.625, 0.2304], ["Ge", 0.0, 0.25, 0.1843], ["Ge", 0.25, 0.0, 0.1843], ["Ge", 0.0, 0.75, 0.1843], ["Ge", 0.25, 0.5, 0.1843], ["Ge", 0.5, 0.25, 0.1843], ["Ge", 0.75, 0.0, 0.1843], ["Ge", 0.5, 0.75, 0.1843], ["Ge", 0.75, 0.5, 0.1843], ["Ge", 0.125, 0.125, 0.1382], ["Ge", 0.375, 0.375, 0.1382], ["Ge", 0.125, 0.625, 0.1382], ["Ge", 0.375, 0.875, 0.1382], ["Ge", 0.625, 0.125, 0.1382], ["Ge", 0.875, 0.375, 0.1382], ["Ge", 0.625, 0.625, 0.1382], ["Ge", 0.875, 0.875, 0.1382], ["Ge", 0.001, 0.998, 0.0886], ["Ge", 0.251, 0.25, 0.0896], ["Ge", 0.0087, 0.4905, 0.0931], ["Ge", 0.253, 0.7498, 0.0891], ["Ge", 0.5039, 0.9975, 0.0945], ["Ge", 0.7541, 0.2477, 0.0933], ["Ge", 0.4987, 0.5034, 0.0893], ["Ge", 0.7515, 0.7499, 0.0906], ["Ge", 0.1222, 0.3679, 0.0409], ["Ge", 0.3917, 0.1278, 0.0487], ["Ge", 0.1292, 0.8738, 0.0407], ["Ge", 0.3809, 0.6311, 0.0388], ["Ge", 0.6411, 0.3829, 0.0489], ["Ge", 0.8715, 0.1258, 0.044], ["Ge", 0.619, 0.875, 0.0461], ["Ge", 0.888, 0.6199, 0.0508], ["Ge", 0.9635, 0.2692, 0.9939], ["Ge", 0.2839, 0.991, 0.0035], ["Ge", 0.0254, 0.7105, 0.9996], ["Ge", 0.2382, 0.509, 0.997], ["Ge", 0.5428, 0.2377, 0.0046], ["Ge", 0.7322, 0.0086, 1.0], ["Ge", 0.4914, 0.78, 0.9899], ["Ge", 0.7763, 0.4957, 0.002], ["O", 0.2636, 0.0888, 0.9606], ["O", 0.2689, 0.8944, 0.7159], ["O", 0.456, 0.249, 0.801], ["Zr", 0.8642, 0.6573, 0.7398], ["Zr", 0.9542, 0.4106, 0.7066], ["O", 0.455, 0.5724, 0.9057], ["O", 0.6146, 0.6874, 0.6515], ["O", 0.5437, 0.3085, 0.5691], ["O", 0.6842, 0.5437, 0.831], ["O", 0.4133, 0.112, 0.7352], ["O", 0.9821, 0.9061, 0.6179], ["Zr", 0.7025, 0.1773, 0.661], ["O", 0.3814, 0.3887, 0.7172], ["O", 0.4601, 0.9252, 0.5754], ["Zr", 0.8423, 0.8023, 0.6281], ["Zr", 0.2521, 0.4954, 0.7476], ["Zr", 0.5287, 0.8738, 0.8707], ["O", 0.8344, 0.1007, 0.7543], ["Zr", 0.9619, 0.1287, 0.7072], ["O", 0.5026, 0.5213, 0.5034], ["O", 0.4991, 0.0274, 0.9072], ["O", 0.7424, 0.6744, 0.5072], ["O", 0.1823, 0.2073, 0.8819], ["O", 0.8035, 0.3193, 0.8136], ["Zr", 0.8235, 0.1144, 0.8204], ["O", 0.8809, 0.4042, 0.579], ["Zr", 0.6965, 0.5236, 0.6476], ["O", 0.5663, 0.7827, 0.9395], ["O", 0.0434, 0.9526, 0.7164], ["O", 0.5389, 0.088, 0.6423], ["Zr", 0.5692, 0.6191, 0.7866], ["O", 0.8811, 0.2643, 0.6755], ["O", 0.3662, 0.946, 0.4908], ["O", 0.2987, 0.0331, 0.649], ["Zr", 0.5298, 0.1266, 0.5748], ["Zr", 0.0276, 0.6316, 0.8967], ["O", 0.9074, 0.9977, 0.8633], ["Zr", 0.0341, 0.1101, 0.8914], ["O", 0.4992, 0.6775, 0.5769], ["O", 0.5057, 0.4957, 0.6457], ["O", 0.4044, 0.2258, 0.8901], ["Ti", 0.7176, 0.3202, 0.5742], ["O", 0.6425, 0.1302, 0.9748], ["O", 0.9378, 0.4973, 0.7664], ["Zr", 0.9845, 0.3737, 0.8114], ["O", 0.2015, 0.6703, 0.8878], ["O", 0.8098, 0.0391, 0.6779], ["Zr", 0.2119, 0.1652, 0.61], ["O", 0.311, 0.2756, 0.6421], ["O", 0.1805, 0.3804, 0.7953], ["O", 0.1093, 0.6483, 0.4674], ["O", 0.7733, 0.9388, 0.799], ["O", 0.3142, 0.4306, 0.9576], ["O", 0.7053, 0.8414, 0.8754], ["O", 0.5257, 0.3154, 0.9554], ["Ti", 0.4588, 0.6594, 0.6737], ["O", 0.9555, 0.7673, 0.7788], ["O", 0.132, 0.9328, 0.8089], ["O", 0.9762, 0.6068, 0.6892], ["Ti", 0.4977, 0.306, 0.7437], ["Zr", 0.1475, 0.9368, 0.6625], ["O", 0.868, 0.3867, 0.976], ["Zr", 0.1485, 0.8245, 0.7586], ["O", 0.0854, 0.1156, 0.655], ["Zr", 0.0483, 0.8677, 0.5569], ["O", 0.4887, 0.6569, 0.728], ["O", 0.9442, 0.7234, 0.9511], ["O", 0.3458, 0.1188, 0.5616], ["Zr", 0.4319, 0.9864, 0.6878], ["O", 0.1704, 0.6503, 0.7352], ["Ti", 0.4311, 0.0853, 0.7931], ["O", 0.58, 0.3616, 0.8771], ["O", 0.8511, 0.6792, 0.88], ["O", 0.7862, 0.9077, 0.9624], ["O", 0.2077, 0.8152, 0.5248], ["O", 0.9242, 0.7427, 0.5613], ["O", 0.3031, 0.0953, 0.826], ["O", 0.4394, 0.817, 0.6545], ["Zr", 0.7546, 0.9334, 0.7326], ["O", 0.523, 0.9755, 0.8169], ["O", 0.6115, 0.2432, 0.7123], ["O", 0.0909, 0.5141, 0.6192], ["Zr", 0.4951, 0.4989, 0.5656], ["Zr", 0.2863, 0.2834, 0.838], ["Ti", 0.4297, 0.4232, 0.9141], ["Zr", 0.3438, 0.6208, 0.8526], ["O", 0.1475, 0.9773, 0.8961], ["O", 0.1134, 0.2812, 0.5755], ["O", 0.9799, 0.2019, 0.8375], ["O", 0.305, 0.5755, 0.6726], ["O", 0.6793, 0.4976, 0.5729], ["O", 0.8276, 0.7978, 0.6948], ["O", 0.0304, 0.7872, 0.8643], ["Zr", 0.7555, 0.7486, 0.9312], ["O", 0.7103, 0.7136, 0.7661], ["O", 0.8238, 0.6232, 0.6172], ["O", 0.6988, 0.3476, 0.6365], ["O", 0.7394, 0.2771, 0.5172], ["O", 0.1803, 0.9742, 0.5837], ["O", 0.3205, 0.4371, 0.8677], ["Zr", 0.8668, 0.8283, 0.8383], ["O", 0.1203, 0.5992, 0.9727], ["O", 0.1314, 0.4377, 0.7004], ["O", 1.0, 0.2743, 0.747], ["O", 0.0163, 0.5249, 0.5276], ["Ti", 0.1845, 0.8454, 0.8544], ["Ti", 0.3513, 0.4287, 0.6465], ["Zr", 0.3142, 0.0593, 0.8991], ["O", 0.9946, 0.9751, 0.511], ["O", 0.143, 0.758, 0.6493], ["Ti", 0.0426, 0.4209, 0.5761], ["O", 0.3477, 0.3509, 0.4786], ["O", 0.7206, 0.5958, 0.9642], ["O", 0.1537, 0.1514, 0.4818], ["Ti", 0.6628, 0.3935, 0.8265], ["O", 0.6908, 0.1489, 0.8605], ["O", 0.7087, 0.1619, 0.5923], ["Ti", 0.5481, 0.8025, 0.6057], ["Zr", 0.8406, 0.5812, 0.5519], ["O", 0.3774, 0.546, 0.7935], ["O", 0.5643, 0.0795, 0.5124], ["O", 0.782, 0.5071, 0.7028], ["Ti", 0.3219, 0.957, 0.5489], ["O", 0.3432, 0.8811, 0.8771], ["O", 0.698, 0.8613, 0.6003], ["O", 0.3355, 0.4638, 0.5902], ["O", 0.3721, 0.8782, 0.9794], ["O", 0.2473, 0.7466, 0.8105], ["Ti", 0.1269, 0.6105, 0.6691], ["O", 0.8616, 0.4433, 0.4791], ["O", 0.5931, 0.9489, 0.7174], ["Zr", 0.5773, 0.1894, 0.9059], ["O", 0.581, 0.4271, 0.7728], ["O", 0.9839, 0.1868, 0.9464], ["O", 0.0118, 0.4834, 0.8614], ["O", 0.4964, 0.7177, 0.835]]}, "structure_after_r2scan": {"lattice_angstrom": [[11.361, 0.0, 0.0], [0.0, 11.361, 0.0], [0.0, 0.0, 30.823]], "sites_fractional": [["Ge", 0.0391, 0.0407, 0.4618], ["Ge", 0.2468, 0.2419, 0.4504], ["Ge", 0.0067, 0.5071, 0.4652], ["Ge", 0.2122, 0.744, 0.4666], ["Ge", 0.4891, 0.0004, 0.466], ["Ge", 0.7749, 0.3034, 0.4634], ["Ge", 0.4447, 0.4525, 0.4549], ["Ge", 0.7457, 0.7214, 0.4558], ["Ge", 0.1178, 0.3775, 0.4146], ["Ge", 0.3851, 0.1214, 0.4116], ["Ge", 0.1282, 0.8872, 0.4153], ["Ge", 0.3584, 0.6261, 0.4201], ["Ge", 0.6168, 0.3745, 0.415], ["Ge", 0.8782, 0.1421, 0.4216], ["Ge", 0.6185, 0.8729, 0.4209], ["Ge", 0.8882, 0.6192, 0.4117], ["Ge", 0.997, 0.2508, 0.3685], ["Ge", 0.2548, 0.0002, 0.3675], ["Ge", 0.0039, 0.758, 0.3684], ["Ge", 0.2449, 0.5028, 0.3691], ["Ge", 0.5038, 0.2493, 0.3666], ["Ge", 0.752, 0.0028, 0.3738], ["Ge", 0.4954, 0.7452, 0.3718], ["Ge", 0.7458, 0.5005, 0.3687], ["Ge", 0.125, 0.125, 0.3225], ["Ge", 0.375, 0.375, 0.3225], ["Ge", 0.125, 0.625, 0.3225], ["Ge", 0.375, 0.875, 0.3225], ["Ge", 0.625, 0.125, 0.3225], ["Ge", 0.875, 0.375, 0.3225], ["Ge", 0.625, 0.625, 0.3225], ["Ge", 0.875, 0.875, 0.3225], ["Ge", 0.0, 0.0, 0.2764], ["Ge", 0.25, 0.25, 0.2764], ["Ge", 0.0, 0.5, 0.2764], ["Ge", 0.25, 0.75, 0.2764], ["Ge", 0.5, 0.0, 0.2764], ["Ge", 0.75, 0.25, 0.2764], ["Ge", 0.5, 0.5, 0.2764], ["Ge", 0.75, 0.75, 0.2764], ["Ge", 0.125, 0.375, 0.2304], ["Ge", 0.375, 0.125, 0.2304], ["Ge", 0.125, 0.875, 0.2304], ["Ge", 0.375, 0.625, 0.2304], ["Ge", 0.625, 0.375, 0.2304], ["Ge", 0.875, 0.125, 0.2304], ["Ge", 0.625, 0.875, 0.2304], ["Ge", 0.875, 0.625, 0.2304], ["Ge", 0.0, 0.25, 0.1843], ["Ge", 0.25, 0.0, 0.1843], ["Ge", 0.0, 0.75, 0.1843], ["Ge", 0.25, 0.5, 0.1843], ["Ge", 0.5, 0.25, 0.1843], ["Ge", 0.75, 0.0, 0.1843], ["Ge", 0.5, 0.75, 0.1843], ["Ge", 0.75, 0.5, 0.1843], ["Ge", 0.125, 0.125, 0.1382], ["Ge", 0.375, 0.375, 0.1382], ["Ge", 0.125, 0.625, 0.1382], ["Ge", 0.375, 0.875, 0.1382], ["Ge", 0.625, 0.125, 0.1382], ["Ge", 0.875, 0.375, 0.1382], ["Ge", 0.625, 0.625, 0.1382], ["Ge", 0.875, 0.875, 0.1382], ["Ge", 0.0003, 0.997, 0.0891], ["Ge", 0.2508, 0.2489, 0.0902], ["Ge", 0.0079, 0.4899, 0.0932], ["Ge", 0.2529, 0.7489, 0.0893], ["Ge", 0.5022, 0.9982, 0.0942], ["Ge", 0.7532, 0.2474, 0.0933], ["Ge", 0.4988, 0.5019, 0.0897], ["Ge", 0.7512, 0.7493, 0.0915], ["Ge", 0.1194, 0.3635, 0.0411], ["Ge", 0.3864, 0.1247, 0.0473], ["Ge", 0.1253, 0.8699, 0.0407], ["Ge", 0.3786, 0.6269, 0.0391], ["Ge", 0.6367, 0.3782, 0.0478], ["Ge", 0.8684, 0.1219, 0.0439], ["Ge", 0.6174, 0.8719, 0.0466], ["Ge", 0.8837, 0.6173, 0.051], ["Ge", 0.9607, 0.2634, 0.994], ["Ge", 0.2788, 0.9852, 0.0033], ["Ge", 0.0211, 0.7058, 0.9998], ["Ge", 0.2343, 0.505, 0.9987], ["Ge", 0.539, 0.2313, 0.0037], ["Ge", 0.7282, 0.0038, 0.0001], ["Ge", 0.4874, 0.7772, 0.9917], ["Ge", 0.775, 0.4906, 0.0024], ["O", 0.2522, 0.0757, 0.9587], ["O", 0.2558, 0.8639, 0.7108], ["O", 0.4401, 0.2356, 0.7953], ["Zr", 0.8547, 0.6386, 0.7371], ["Zr", 0.9475, 0.3918, 0.7054], ["O", 0.4471, 0.5617, 0.9045], ["O", 0.6073, 0.6634, 0.65], ["O", 0.5395, 0.2846, 0.5672], ["O", 0.6761, 0.5386, 0.8311], ["O", 0.3831, 0.06, 0.7365], ["O", 0.9743, 0.8886, 0.6136], ["Zr", 0.69, 0.1556, 0.6607], ["O", 0.3742, 0.3777, 0.7163], ["O", 0.4571, 0.9024, 0.5728], ["Zr", 0.8397, 0.7791, 0.6251], ["Zr", 0.243, 0.4787, 0.7472], ["Zr", 0.5206, 0.8602, 0.8703], ["O", 0.8311, 0.0812, 0.7532], ["Zr", 0.9562, 0.1114, 0.7053], ["O", 0.5046, 0.5063, 0.5026], ["O", 0.4895, 0.0144, 0.906], ["O", 0.735, 0.6577, 0.5059], ["O", 0.1724, 0.1946, 0.8803], ["O", 0.7955, 0.3086, 0.813], ["Zr", 0.8133, 0.0996, 0.8188], ["O", 0.8767, 0.3811, 0.5772], ["Zr", 0.6901, 0.5014, 0.6447], ["O", 0.5613, 0.7739, 0.941], ["O", 0.0342, 0.9319, 0.7136], ["O", 0.5315, 0.0674, 0.6409], ["Zr", 0.5597, 0.6099, 0.7854], ["O", 0.8757, 0.2472, 0.6742], ["O", 0.3612, 0.9318, 0.4883], ["O", 0.2926, 0.0096, 0.6467], ["Zr", 0.5273, 0.1033, 0.5731], ["Zr", 0.0182, 0.6203, 0.8958], ["O", 0.8992, 0.9838, 0.8614], ["Zr", 0.0246, 0.0993, 0.8911], ["O", 0.4919, 0.6515, 0.5759], ["O", 0.4978, 0.4717, 0.6434], ["O", 0.3956, 0.2127, 0.8889], ["Ti", 0.7163, 0.2965, 0.5728], ["O", 0.6351, 0.1216, 0.9745], ["O", 0.9286, 0.4813, 0.7651], ["Zr", 0.9773, 0.3604, 0.8105], ["O", 0.1919, 0.6559, 0.8869], ["O", 0.8033, 0.0232, 0.677], ["Zr", 0.2081, 0.1433, 0.6087], ["O", 0.3023, 0.2553, 0.6423], ["O", 0.171, 0.3666, 0.7954], ["O", 0.0919, 0.6457, 0.4676], ["O", 0.7611, 0.9228, 0.798], ["O", 0.3079, 0.4256, 0.9586], ["O", 0.6965, 0.8292, 0.8753], ["O", 0.5189, 0.305, 0.9539], ["Ti", 0.4509, 0.637, 0.6713], ["O", 0.9422, 0.7524, 0.7761], ["O", 0.1263, 0.9184, 0.8052], ["O", 0.9685, 0.5852, 0.6876], ["Ti", 0.495, 0.306, 0.7438], ["Zr", 0.139, 0.9149, 0.6597], ["O", 0.8698, 0.3845, 0.9765], ["Zr", 0.1364, 0.8063, 0.7558], ["O", 0.08, 0.0947, 0.6529], ["Zr", 0.0433, 0.8495, 0.5535], ["O", 0.4765, 0.6363, 0.7262], ["O", 0.9408, 0.718, 0.9509], ["O", 0.3429, 0.0973, 0.5606], ["Zr", 0.4238, 0.9588, 0.6856], ["O", 0.1625, 0.6318, 0.7325], ["Ti", 0.4223, 0.0668, 0.792], ["O", 0.57, 0.3492, 0.875], ["O", 0.8436, 0.6706, 0.8806], ["O", 0.7815, 0.9051, 0.9614], ["O", 0.2064, 0.7981, 0.5227], ["O", 0.9224, 0.7195, 0.5583], ["O", 0.2971, 0.0809, 0.8267], ["O", 0.4332, 0.7935, 0.6516], ["Zr", 0.7505, 0.9135, 0.731], ["O", 0.5149, 0.9573, 0.816], ["O", 0.5944, 0.2202, 0.7129], ["O", 0.085, 0.4873, 0.6183], ["Zr", 0.4904, 0.4706, 0.5636], ["Zr", 0.2795, 0.2698, 0.8374], ["Ti", 0.4197, 0.4135, 0.9143], ["Zr", 0.3338, 0.6073, 0.8518], ["O", 0.1374, 0.9647, 0.8928], ["O", 0.1095, 0.258, 0.5732], ["O", 0.9672, 0.1891, 0.8378], ["O", 0.2966, 0.558, 0.6681], ["O", 0.6754, 0.4735, 0.5713], ["O", 0.8216, 0.7777, 0.6915], ["O", 0.0232, 0.7713, 0.8604], ["Zr", 0.7507, 0.7431, 0.9321], ["O", 0.7, 0.699, 0.7624], ["O", 0.8184, 0.6005, 0.6142], ["O", 0.6894, 0.3241, 0.6355], ["O", 0.7355, 0.259, 0.5155], ["O", 0.1754, 0.9537, 0.5811], ["O", 0.3113, 0.4239, 0.8679], ["Zr", 0.8572, 0.8158, 0.8371], ["O", 0.1179, 0.5961, 0.9744], ["O", 0.1257, 0.4197, 0.7001], ["O", 0.9922, 0.2567, 0.7462], ["O", 0.0152, 0.5017, 0.526], ["Ti", 0.1759, 0.8324, 0.8514], ["Ti", 0.3417, 0.4089, 0.6441], ["Zr", 0.3048, 0.0442, 0.8977], ["O", 0.9921, 0.9597, 0.5081], ["O", 0.1282, 0.7359, 0.6449], ["Ti", 0.0384, 0.3968, 0.5742], ["O", 0.3442, 0.3444, 0.4781], ["O", 0.7184, 0.5889, 0.9642], ["O", 0.1516, 0.1419, 0.4807], ["Ti", 0.6597, 0.3875, 0.8272], ["O", 0.6779, 0.135, 0.8579], ["O", 0.7047, 0.1393, 0.5916], ["Ti", 0.5427, 0.7774, 0.603], ["Zr", 0.8366, 0.5595, 0.5489], ["O", 0.3696, 0.5285, 0.7934], ["O", 0.5611, 0.0615, 0.5106], ["O", 0.7741, 0.4868, 0.7002], ["Ti", 0.3179, 0.9368, 0.5466], ["O", 0.3337, 0.8661, 0.8759], ["O", 0.6935, 0.835, 0.598], ["O", 0.3297, 0.4376, 0.5871], ["O", 0.3691, 0.8737, 0.9796], ["O", 0.2363, 0.7286, 0.8085], ["Ti", 0.1189, 0.5901, 0.6668], ["O", 0.8532, 0.435, 0.4782], ["O", 0.59, 0.9332, 0.7146], ["Zr", 0.5672, 0.1769, 0.9043], ["O", 0.5806, 0.4202, 0.7726], ["O", 0.977, 0.1798, 0.9464], ["O", 0.0014, 0.4722, 0.8602], ["O", 0.4857, 0.7056, 0.8338]]}, "definitions": "The barrier for holes is the channel's valence edge less the insulator's, and that for electrons is the insulator's conduction edge less the channel's. By our own rule, the glass's valence edge passes over one filled level for every 20 anions, which in oxides usually puts it 0.2 to 0.7 eV under the highest, and with nitrogen can put it further. Its conduction edge passes over up to as many empty levels that are spread over fewer than ten atoms.", "run_times": ["r²SCAN and HSE06 on the channel's crystal in our DFT code (8 atoms): 44 s on 16 vCPUs (Intel Xeon).", "melt, quench and vibrations of the glass with PET-MAD, 6 runs (99 atoms): 1,515 to 1,631 s each on 4 vCPUs (AMD EPYC).", "r²SCAN relaxation of the glass in our DFT code, 6 runs (99 atoms): 95 to 451 s each on 16 vCPUs (AMD EPYC, Intel Xeon).", "levels of the glass in our DFT code, once with HSE06 and twice with dielectric-dependent PBE0, 6 runs (99 atoms): 178 to 382 s each on 16 vCPUs (AMD EPYC, Intel Xeon).", "melt and quench of the insulator on the channel with PET-MAD, 10 runs (224 atoms): 711 to 2,291 s each on 16 vCPUs (AMD EPYC, Intel Xeon).", "r²SCAN relaxation of the stack in our DFT code, 10 runs (224 atoms): 190 to 788 s each on 16 vCPUs (AMD EPYC, Intel Xeon)."]}